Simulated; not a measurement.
{"formula": "Ca4Au10In3", "space_group": "Cmce", "property": "relaxed structure and formation energy", "method": {"name": "r²SCAN", "program": "dft", "known_error": "On alloys and other crystals with few anions or none in our tests, it missed measured formation enthalpies by 0.05 eV per atom and volumes by 1.5% on average. Its competing phases and elements may have used any of our builds. Put on one zero, their energies agreed within 0.13 meV per atom in nine of ten, but about one magnetic run in fifty ended in another state."}, "notes": ["A learned potential took the relaxation's first steps, and DFT finished it. No distortion of lower symmetry was looked for, except any that an order of spins or orbitals brings, so the crystal may be unstable against one.", "The values with spin–orbit coupling rest on a further run, with no atom moved. All the others leave it out.", "The hull is built from a list of measured and predicted phases of these elements, in the same method. Most of those were relaxed by a learned potential and then loosely by DFT, which in a few left the potential's cell as it was.", "In our tests the cohesive energies of 22 transition metals missed by 0.4 eV per atom on average, and a compound carries its elements' errors in proportion.", "The states at the Fermi level are averaged over about 0.1 eV.", "A label such as Ca1 counts that element's sites, in the structure's order.", "The formation energy is relative to fcc Ca, fcc Au and tetragonal In.", "Our list of phases has no other structure of this formula, so none was compared."], "values": {"formation_energy_eV_per_atom": -0.668, "energy_above_hull_meV_per_atom": 0, "cohesive_energy_eV_per_atom": 3.6, "band_gap_eV": 0.0, "states_at_fermi_level_per_eV_per_atom": 0.29, "unenhanced_sommerfeld_coefficient_mJ_per_K2_per_mol_of_atoms": 0.69, "density_g_per_cm3": 11.54, "volume_Å3_per_atom": 20.94, "magnetic_order": "none", "formation_energy_with_spin_orbit_eV_per_atom": -0.667, "band_gap_with_spin_orbit_eV": 0.0, "states_at_fermi_level_with_spin_orbit_per_eV_per_atom": 0.31, "dimensions_of_bonding": 3, "is_polar": false, "nearest_neighbours_Å": {"Au–Au": 2.8, "Au–In": 2.83, "Ca–Au": 2.9}, "neighbours": {"Ca1": "10 Au at 3.05 to 3.10 Å and 2 In at 3.54 Å", "Ca2": "11 Au at 2.90 to 3.49 Å and 2 In at 3.51 Å", "Au1": "5 Au (1 at 2.80 and 4 at 2.91 Å) and 5 Ca at 2.90 to 3.21 Å", "Au2 and Au3": "3 In at 2.83 to 3.16 Å, 4 Au at 2.91 to 3.12 Å and 4 Ca at 3.06 to 3.49 Å", "In1": "8 Au (4 at 2.87 and 4 at 2.89 Å) [distorted cube]", "In2": "8 Au at 2.83 to 3.16 Å and 4 Ca (2 at 3.51 and 2 at 3.54 Å)"}, "shortest_distances_of_other_pairs_Å": {"Ca–Ca": 3.95}, "lowest_mixture_of_other_formulas": [{"formula": "CaAu2In", "space_group": "P6_3/mmc", "share_of_atoms": 0.667, "formation_energy_eV_per_atom": -0.676, "structure_is_from": "OQMD"}, {"formula": "Ca2Au7", "space_group": "Cmcm", "share_of_atoms": 0.265, "formation_energy_eV_per_atom": -0.571, "structure_is_by_analogy": true}, {"formula": "CaAu5In", "space_group": "I-4m2", "share_of_atoms": 0.069, "formation_energy_eV_per_atom": -0.465, "structure_is_by_analogy": true}], "energy_above_that_mixture_meV_per_atom": -35}, "measured": ["Measured at an unlisted temperature: a = 13.729 Å, b = 10.050 Å and c = 10.160 Å (Lin and Corbett, Inorganic Chemistry, 2007; COD 4339495). The relaxed volume is 1.6% larger. In the measured cell, the relaxed fractional coordinates put every atom within 0.04 Å of its measured place.", "Measured: volume 20.62 Å³/atom (273 K, diffraction)."], "structure": {"cell": {"a": 13.842, "b": 10.085, "c": 10.202}, "sites": [["Ca", "8d", 0.3042, 0, 0], ["Ca", "8f", 0, 0.1978, 0.2981], ["Au", "8f", 0, 0.0987, 0.5966], ["Au", "16g", 0.1421, 0.0247, 0.7936], ["Au", "16g", 0.1424, 0.206, 0.016], ["In", "4a", 0, 0, 0], ["In", "8e", 0.25, 0.2321, 0.25]], "relaxed_in": "r²SCAN", "before_relaxation": {"source": "a measured one from the Crystallography Open Database", "space_group": "Cmce", "cell": {"a": 13.729, "b": 10.05, "c": 10.16}, "sites": [["Ca", "8d", 0.3021, 0, 0], ["Ca", "8f", 0, 0.197, 0.298], ["Au", "8f", 0, 0.0976, 0.5954], ["Au", "16g", 0.1413, 0.0278, 0.7932], ["Au", "16g", 0.1412, 0.2066, 0.0184], ["In", "4a", 0, 0, 0], ["In", "8e", 0.25, 0.2315, 0.25]]}}, "notes_on_the_results": {"notes": ["The relaxed crystal is itself among the listed phases, one from the Materials Project, and the Materials Project or the COD lists a sample in its space group.", "No lower state came from starting with parallel spins."]}, "run_times": {"relaxation_and_ground_state": ["The learned potential PET-MAD, first guess at the structure, which DFT may not use (34 atoms): 14 s on 4 vCPUs (AMD EPYC).", "r²SCAN single point, 5 runs (34 atoms): from 15 s (48 k-points, light settings) to 30 s (128 k-points) on 16 vCPUs (AMD EPYC), summing to 1.9 min.", "r²SCAN relaxation (34 atoms, 60 k-points, 4 steps): 19 s on 16 vCPUs (AMD EPYC).", "r²SCAN single point with band energies (34 atoms, 60 k-points, bands at 76 k-points): 71 s on 16 vCPUs (AMD EPYC).", "r²SCAN single point with density of states (34 atoms, 32 k-points, 256-point k-mesh for the density of states): 39 s on 16 vCPUs (AMD EPYC).", "r²SCAN+SOC single point with density of states (34 atoms, 32 k-points, 256-point k-mesh for the density of states): 3.1 min on 16 vCPUs (AMD EPYC).", "Together these used 1.9 vCPU-hours."]}}